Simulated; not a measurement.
{"material": "amorphous Si₈₅O₉H₆ at 2.171 g/cm³", "nominal_atomic_percent": {"H": 6.0, "O": 9.0, "Si": 85.0}, "how_its_cells_were_made": "Learned potentials (NEPs) cooled 6 melts of about 102 atoms (starting temperature 2600 to 3100 K) at 6.2 to 25 K/ps, at the stated density. Of several coolings of each, the amorphous one of lowest energy was annealed by the learned potential PET-MAD. The amorphous ones were 4 from NEP89 and 2 from the NEP fitted to PBEsol. VASP, in r²SCAN+rVV10 without spin, then relaxed each glass's atoms at 0 K. Springs hindered gas molecules from forming while it was hot, and O from bonding to C or H. The density is an input. So fast a quench leaves far more dangling bonds than a real film has, and the composition may really crystallise or unmix.", "cell": "Number 5 of 6. One cell's values scatter about the glass's.", "atoms_in_the_cell": {"H": 6, "O": 9, "Si": 86}, "structure": {"method": "A learned potential's quench, last relaxed in r²SCAN+rVV10 by our DFT code.", "cubic_cell_side_angstrom": 12.519, "positions_angstrom": {"H": [[10.06, 3.73, 9.56], [8.32, 3.08, 9.87], [8.06, 9.37, 6.92], [8.42, 0.83, 7.19], [5.99, 0.05, 2.6], [7.88, 4.52, 12.23]], "O": [[8.84, 11.03, 3.14], [8.72, 11.4, 10.14], [9.83, 12.03, 5.31], [11.5, 11.19, 3.41], [10.76, 0.47, 10.1], [3.22, 1.63, 12.33], [0.65, 0.53, 10.84], [10.19, 11.59, 7.94], [10.08, 0.84, 2.97]], "Si": [[10.79, 8.36, 1.93], [5.02, 7.69, 3.59], [7.81, 9.96, 2.45], [4.6, 10.04, 3.83], [8.06, 5.78, 0.51], [2.23, 4.41, 11.26], [5.78, 2.25, 4.77], [5.35, 11.01, 5.87], [9.28, 5.56, 6.45], [10.85, 8.94, 6.24], [11.54, 9.9, 10.79], [11.33, 7.59, 11.21], [4.34, 8.94, 8.6], [4.84, 1.98, 12.04], [1.16, 1.25, 7.65], [12.34, 7.08, 0.77], [8.14, 7.74, 9.41], [2.44, 10.63, 3.71], [11.65, 0.5, 11.5], [4.38, 6.31, 5.34], [8.7, 9.45, 0.34], [11.39, 1.85, 2.79], [10.05, 11.91, 3.7], [4.14, 6.72, 1.6], [10.66, 11.01, 0.15], [2.88, 6.67, 11.21], [2.15, 0.66, 0.65], [1.47, 3.77, 1.96], [3.8, 12.46, 9.27], [5.78, 11.15, 2.17], [11.6, 6.49, 9.21], [0.15, 1.91, 0.76], [12.49, 3.76, 11.74], [9.9, 7.4, 7.83], [5.27, 3.62, 10.34], [9.07, 7.42, 11.65], [3.65, 10.8, 7.47], [10.8, 7.71, 4.16], [6.4, 9.2, 11.95], [1.77, 10.43, 5.98], [6.47, 6.3, 8.67], [1.32, 10.22, 10.46], [1.97, 4.97, 7.59], [7.18, 0.82, 8.01], [5.18, 5.94, 10.69], [10.78, 11.31, 6.45], [2.44, 0.32, 2.98], [11.88, 10.35, 2.0], [6.0, 6.94, 0.12], [11.38, 4.66, 5.68], [0.24, 6.55, 5.01], [2.05, 3.23, 4.15], [6.78, 3.73, 3.24], [6.81, 9.18, 6.12], [3.29, 3.69, 9.09], [0.66, 1.28, 4.2], [10.23, 11.52, 9.57], [1.5, 12.38, 9.59], [5.11, 3.04, 1.65], [11.49, 4.15, 9.56], [0.59, 8.41, 6.44], [5.85, 4.48, 5.36], [2.13, 7.65, 0.85], [1.12, 7.08, 8.26], [7.16, 11.65, 9.63], [2.47, 10.97, 12.44], [2.25, 5.29, 5.27], [3.42, 4.51, 0.91], [4.83, 10.8, 0.06], [2.42, 8.31, 9.69], [12.05, 4.88, 1.29], [6.44, 9.41, 9.63], [7.27, 8.24, 4.0], [1.61, 9.81, 1.69], [0.37, 12.33, 6.05], [8.7, 4.93, 2.67], [5.45, 0.79, 6.48], [3.93, 2.04, 3.42], [7.12, 2.94, 9.0], [5.47, 12.43, 11.03], [10.83, 4.08, 3.2], [3.52, 1.68, 7.76], [0.11, 3.47, 7.57], [8.81, 6.52, 4.36], [7.3, 4.56, 7.28], [5.33, 7.56, 7.08]]}}, "density": {"method": "It's an input.", "g_per_cm3": 2.17}, "pressure": {"method": "The static pressure at that density, in r²SCAN+rVV10 by our DFT code.", "known_error": "It was within 1.5 GPa of VASP's in 19 films. It depends on the quench, and isn't a prediction of a deposited film's stress.", "gpa": -0.1}, "thermal_conductivity": {"method": "Calculated by the harmonic theory of Allen and Feldman, in r²SCAN+rVV10 without spin, by our plane-wave PAW DFT code. That relaxed the cell's atoms again at its volume, to 0.003 eV/Å, and found its force constants by perturbation theory, at 500 eV and the k-point (¼, ¼, ¼). They were interpolated to 4×4×4 wavevectors. The long-ranged forces of the Born charges are left out in this cell, where the filled and empty levels at that k-point, which may be a defect's, lie within 0.5 eV, and the levels there are smeared by 0.05 eV. A mode's diffusivity sums its couplings to the others by the heat flux, and we gave that sum's delta function a Gaussian's standard deviation of 1.1 meV, which is four spacings of the lower half of the modes. The modes have Bose–Einstein statistics, and the structure is frozen at every temperature. Anharmonicity, the long free paths of sound waves, any electrons' heat and a film's interfaces are left out.", "known_error": "It failed its check, and can read far too low. For 17 films of silicon nitride, silicon and carbon at room temperature, it gave a median 0.7 of the measured value, and 0.4 to 1.0 for eight in ten. It told them apart no better than one constant does. Hydrogenated silicon came out at a third of the measured value, and a bulk diamond-like carbon at under a tenth. Three carbon films read 0.8 to 1.5 at room temperature, and 0.4 to 0.9 at 100 K.", "cautions": ["Some of these results are doubtful; see the notes after them."], "at_300_k_w_per_m_k": 0.633, "along_x_y_and_z_at_300_k_w_per_m_k": [0.597, 0.609, 0.693], "by_temperature_w_per_m_k": {"100 K": 0.387, "150 K": 0.503, "200 K": 0.569, "250 K": 0.608, "300 K": 0.633, "400 K": 0.66, "500 K": 0.674, "600 K": 0.682}, "notes_on_the_results": {"cautions": ["In this cell, halving or doubling the Gaussian changes the value at 100 K by 12%."]}}, "run_times": ["r²SCAN+rVV10 relaxation, perturbation theory and Allen–Feldman sums in our DFT code (101 atoms): 1,375 s on 16 vCPUs (AMD EPYC)."]}